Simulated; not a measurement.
{"film": "hydrogenated amorphous carbon (a-C:H) with 36% H", "gas": "H₂S", "bond": "C–C", "reaction": "C–C + H₂S → C–SH + H–C", "method": "Plane-wave PAW DFT in VASP 6.6.1, at Γ, in fixed periodic cells with one molecule and no spin. The learned potential PET-MAD, with D3(BJ), proposed paths from each bond's roomiest sides, chose the bonds that DFT repeats, and chose the optimiser's steps. r²SCAN+rVV10 converged every minimum and saddle on its own forces at 400 eV, and relaxed down both sides of each saddle. Vibrations, and the energies that an outcome or a doubt quotes, are also at those settings. The other energies are single points at those structures, at 600 eV and with harder PAW datasets for most non-metals, in r²SCAN+rVV10, r²SCAN, rev-vdW-DF2 and PBE0-D3(BJ), of which the last three may prefer other structures. The top and the products were also tried as a triplet and with opposed spins, in r²SCAN+rVV10.", "cells": "The film is modelled by 5 periodic cells, with no surface, which were chosen from 12 for a low energy and a wide gap. Each was built from chosen groups, with no dangling bond, by Wooten, Winer and Weaire's bond switching on our own rough springs, at a chosen 1.75 g/cm³, so its chemistry is assumed, and a deposited film has more defects. The learned potential PET-MAD-S 1.6 then relaxed each, with or without a brief anneal, and kept whichever of 20 or more local disturbances lowered it, and r²SCAN+rVV10 relaxed it to zero stress. This record uses 3 of them, with their atoms relaxed again in VASP.", "atoms_in_a_cell": {"C": 96, "H": 54}, "check_against_measurements": "These reactions missed our check against the literature, which is thin, and covers only H₂O and H₂ at Si–O, Ge–O, Si–Si and Si–N. With zero-point energies, r²SCAN+rVV10's lowest energies of reaction were 0.5 to 1.6 eV under four measured enthalpies, in silica, a sodium silicate and amorphous silicon, with one sign right. That mean error of 1.1 eV, or 530% of their size, misses both our first mark of 35% and the looser 0.3 eV that replaced it. Looking afterwards, we found each measured value between our lowest and typical ones, so these quickly made cells' most strained bonds are probably weaker than those that such measurements see. Only two of three measured orders were right, as H₂ came out harder to free from silicon than from its nitride. Two barriers met their mark of 25% on average, which says little: H₂'s release from silicon was 36% too high, and SiO₂'s typical barrier for H₂O matched a value that a model only extrapolates from the growth of cracks.", "known_errors": "In 14 such reactions of small molecules, all four functionals put the top too low against CCSD(T), by 0.16 to 0.23 eV on average (12 to 18%). So their agreement doesn't bound the error, and a rate may be 10³ to 10⁴ times too high at 25 °C, though tunnelling would raise the true one. Their energies of reaction were 0.03 to 0.05 eV off (4 to 8%). At 26 bonds in films, none of them a sulphide or selenide, our second DFT code agreed in r²SCAN+rVV10 to about 0.01 eV (1 to 2%). So did a 2×2×2 mesh, but for In₂O₃ and silicon's Si–Si, where it was 0.05 to 0.08 eV higher (3 to 13%). The search can miss the molecule's lowest pose near a bond, which leaves a barrier too low. The rest is by the learned potential. In a cell twice as wide, tops moved by 0.05 eV on average (3%) and products by 0.08 eV (13%), mostly down. The choice of random bonds leaves a typical value unsure by about 0.2 eV (11% of a top, and 27% of an energy of reaction), and a lowest value depends on these cells' few most strained bonds. In eight cases of silicon's compounds with no metal, a search with twice the effort moved no lowest or median top or energy of reaction by over 0.07 eV (7% of their mean size).", "definitions": "The molecule H–Y splits across one of the film's bonds M–X, to give M–Y and X–H. Here M is C, X is C, and Y is the molecule's S. Energies over the free gas include the strain of making room in a cell of fixed volume, which a surface would spare, and which can outweigh the bonds' own energies in a dense film or for a large molecule. The molecule reacts alone, inside the film. A second molecule, a surface, a charge or a radical can lower the barrier greatly. Other reactions, as where H goes to an atom that isn't bonded to M, weren't searched, and may be easier or end lower. These products too may lie lower once they have moved further apart. The top is the path's highest saddle, and the barrier counts from the lowest minimum found before it, which is usually the intact molecule near the bond or bound to M. Its way through the film to that minimum isn't included, and may be the slower step. The potential also proposed other forms of the molecule and of the products near the path's two ends, and the ways between those and the path weren't followed. The energy of reaction is that of the products' lowest form found. Where the film relaxed lower once the gas was taken away, energies count from that. Rates are for one bond, by harmonic transition-state theory, with no tunnelling or back reaction. Only the molecule, M, X and X's own H vibrate, none more softly than 60 cm⁻¹. A prefactor goes with the barrier as given, and so holds the zero-point term. The rate at 1 bar is the rate once there times the chance that a molecule is there, in equilibrium with an ideal gas, and free energies have each gas at 1 bar. The film needn't last at these temperatures.", "search": "The cells have 764 such bonds, counting each from both ends. The potential searched 24 at random, and 24 more whose tops or products were their cell's lowest in a quicker look at the rest. At the random ones it found other bonds reacting too or instead at 9, a saddle at 6, no path at 5 and products that didn't last at 4. Those counts aren't DFT's.", "summary_eV": {"the lowest top over the free gas": {"r²SCAN": 1.47, "rev-vdW-DF2": 1.05, "PBE0-D3(BJ)": 1.32, "note": "The path's stretches weren't all joined by saddles' own descents, so it may have a further hump. "}, "the barrier at the bond with the lowest top": {"r²SCAN": 1.66, "rev-vdW-DF2": 1.59, "PBE0-D3(BJ)": 1.86, "note": "The path's stretches weren't all joined by saddles' own descents, so it may have a further hump. "}, "the lowest energy of reaction": {"r²SCAN+rVV10": -1.14, "r²SCAN": -0.76, "rev-vdW-DF2": -1.04, "PBE0-D3(BJ)": -1.16}, "a typical top over the free gas": {"r²SCAN+rVV10": 4.45, "r²SCAN": 4.85, "rev-vdW-DF2": 4.27, "PBE0-D3(BJ)": 4.64, "note": "It's over 3 bonds. The potential found a path of this reaction's own at only 6 of 24 random bonds. M and X stay bonded at 1 of them. A doubt at one of them: The path's stretches weren't all joined by saddles' own descents, so it may have a further hump. At the top, the gap nearly closes, so a single determinant may be unreliable. A doubt at one of them: With the gas taken from the path's start, the film relaxes to a form 3.43 eV over its first, so energies over the bare film may be too high by as much, and the barrier off by as much. A doubt at one of them: The path's stretches weren't all joined by saddles' own descents, so it may have a further hump."}, "a typical barrier": {"r²SCAN+rVV10": 3.85, "r²SCAN": 3.85, "rev-vdW-DF2": 3.65, "PBE0-D3(BJ)": 4.12, "note": "It's over 3 bonds. The potential found a path of this reaction's own at only 6 of 24 random bonds. M and X stay bonded at 1 of them. A doubt at one of them: The path's stretches weren't all joined by saddles' own descents, so it may have a further hump. At the top, the gap nearly closes, so a single determinant may be unreliable. A doubt at one of them: With the gas taken from the path's start, the film relaxes to a form 3.43 eV over its first, so energies over the bare film may be too high by as much, and the barrier off by as much. A doubt at one of them: The path's stretches weren't all joined by saddles' own descents, so it may have a further hump."}}, "methods_agree_on": {"the sign of the lowest energy of reaction": true, "the sign of a typical energy of reaction": true, "the order of the bonds' tops": true, "the order of their energies of reaction": true}, "bonds": [{"cell": 1, "atoms_M_and_X": [15, 66], "chosen_for": "a low top", "outcome": "The path has 2 saddles.", "over_the_free_gas_and_the_bare_film_eV": {"before the top": {"r²SCAN+rVV10": -0.14, "r²SCAN": 0.25, "rev-vdW-DF2": -0.05, "PBE0-D3(BJ)": -0.18}, "top": {"r²SCAN+rVV10": 2.58, "r²SCAN": 3.0, "rev-vdW-DF2": 2.52, "PBE0-D3(BJ)": 2.95}, "products": {"r²SCAN+rVV10": 0.06, "r²SCAN": 0.45, "rev-vdW-DF2": 0.17, "PBE0-D3(BJ)": 0.01}}, "barrier_eV": {"r²SCAN+rVV10": 2.72, "r²SCAN": 2.75, "PBE0-D3(BJ)": 3.13}, "r²SCAN+rVV10": {"zero-point_energies_to_add_eV": {"before the top": 0.09, "top": 0.0, "products": 0.21}, "top's_imaginary_wavenumber_with_the_rest_of_the_film_held_per_cm": 581, "each_step's_start,_saddle_and_end_over_the_path's_start,_at_the_search's_settings,_eV": [[0.0, 0.52, 0.47], [0.47, 2.71, 0.19]], "bare_film": {"M's_neighbours_Å": "C 1.33, C 1.52, C 1.53", "X's_neighbours_Å": "H 1.09, C 1.52, C 1.52, C 1.55", "angles_at_X_from_M_degrees": [103, 108, 116], "distances_Å": {"M–X": 1.52}, "Bader_charges": {"M": 0.06, "X": 0.03}, "gap_at_Γ_eV": {"r²SCAN+rVV10": 2.74, "PBE0-D3(BJ)": 4.3}}, "before the top": {"distances_Å": {"M–X": 1.53, "M–Y": 3.65, "Y–H": 1.36, "X–H": 3.32}, "Bader_charges": {"M": 0.05, "X": 0.02, "Y": -0.01, "H": 0.02}, "Y's_neighbours_Å": "H 1.34, H 1.36", "gap_at_Γ_eV": {"r²SCAN+rVV10": 2.73, "PBE0-D3(BJ)": 4.31}}, "top": {"distances_Å": {"M–X": 2.28, "M–Y": 2.86, "Y–H": 3.05, "X–H": 1.31}, "Bader_charges": {"M": -0.34, "X": -0.04, "Y": -0.38, "H": 0.05}, "gap_at_Γ_eV": {"r²SCAN+rVV10": 0.88, "PBE0-D3(BJ)": 2.22}}, "products": {"distances_Å": {"M–X": 2.76, "M–Y": 1.74, "Y–H": 2.52, "X–H": 1.08}, "Bader_charges": {"M": -0.26, "X": 0.04, "Y": 0.14, "H": 0.01}, "Y's_neighbours_Å": "H 1.35, C 1.74", "gap_at_Γ_eV": {"r²SCAN+rVV10": 2.75, "PBE0-D3(BJ)": 4.31}}, "rates": {"25 °C": {"log10_prefactor_per_s": 13.9, "log10_rate_once_there_per_s": -32.0, "log10_rate_at_1_bar_per_s": -38.9, "its_range_over_the_methods": [-46.0, -38.0], "free_energy_of_reaction_eV": 0.76}, "400 °C": {"log10_prefactor_per_s": 13.3, "log10_rate_once_there_per_s": -7.0, "log10_rate_at_1_bar_per_s": -14.5, "its_range_over_the_methods": [-17.6, -14.0], "free_energy_of_reaction_eV": 1.44}, "900 °C": {"log10_prefactor_per_s": 13.1, "log10_rate_once_there_per_s": 1.5, "log10_rate_at_1_bar_per_s": -5.9, "its_range_over_the_methods": [-7.7, -5.7], "free_energy_of_reaction_eV": 2.3}}}}, {"cell": 1, "atoms_M_and_X": [29, 16], "chosen_for": "being typical", "outcome": "The path has 2 saddles. The barrier counts from another minimum of the molecule's, which lies 0.11 eV under the path's start. The products' lowest form is 0.08 eV under the path's own end. M and X stay bonded in the products.", "over_the_free_gas_and_the_bare_film_eV": {"before the top": {"r²SCAN+rVV10": 0.68, "r²SCAN": 1.08, "rev-vdW-DF2": 0.75, "PBE0-D3(BJ)": 0.57}}, "r²SCAN+rVV10": {"zero-point_energies_to_add_eV": {"before the top": 0.11, "top": 0.11, "products": 0.15}, "top's_imaginary_wavenumber_with_the_rest_of_the_film_held_per_cm": 176, "each_step's_start,_saddle_and_end_over_the_path's_start,_at_the_search's_settings,_eV": [[0.0, 2.35, 1.97], [1.8, 3.12, 2.29]], "bare_film": {"M's_neighbours_Å": "H 1.09, C 1.35, C 1.44", "X's_neighbours_Å": "C 1.36, C 1.44, C 1.44", "angles_at_X_from_M_degrees": [117, 134], "distances_Å": {"M–X": 1.44}, "Bader_charges": {"M": 0.07, "X": 0.05}, "gap_at_Γ_eV": {"r²SCAN+rVV10": 2.74, "PBE0-D3(BJ)": 4.3}}, "before the top": {"distances_Å": {"M–X": 1.44, "M–Y": 3.63, "Y–H": 1.35, "X–H": 4.98}, "Bader_charges": {"M": 0.06, "X": 0.05, "Y": 0.09, "H": -0.06}, "Y's_neighbours_Å": "H 1.34, H 1.35", "gap_at_Γ_eV": {"r²SCAN+rVV10": 2.74, "PBE0-D3(BJ)": 4.28}}, "top": {"distances_Å": {"M–X": 1.48, "M–Y": 2.35, "Y–H": 2.69, "X–H": 1.13}, "Bader_charges": {"M": -0.01, "X": -0.01, "Y": -0.27, "H": 0.11}, "gap_at_Γ_eV": {"r²SCAN+rVV10": 0.19, "PBE0-D3(BJ)": 1.23}}, "products": {"distances_Å": {"M–X": 1.66, "M–Y": 1.79, "Y–H": 2.7, "X–H": 1.1}, "Bader_charges": {"M": -0.1, "X": 0.01, "Y": 0.02, "H": 0.05}, "Y's_neighbours_Å": "H 1.35, C 1.79", "gap_at_Γ_eV": {"r²SCAN+rVV10": 0.43, "PBE0-D3(BJ)": 1.49}}, "rates": {"25 °C": {"log10_prefactor_per_s": 12.4, "its_range_over_the_methods": [-70.5, -60.4]}, "400 °C": {"log10_prefactor_per_s": 12.3, "its_range_over_the_methods": [-28.9, -24.4]}, "900 °C": {"log10_prefactor_per_s": 12.3, "its_range_over_the_methods": [-14.6, -12.1]}}}, "doubts": ["Some of these results are doubtful; see the notes after them."], "notes_on_the_results": {"doubts": ["The path's stretches weren't all joined by saddles' own descents, so it may have a further hump.", "At the top, the gap nearly closes, so a single determinant may be unreliable.", "In the products, the gap nearly closes, so a single determinant may be unreliable."]}}, {"cell": 1, "atoms_M_and_X": [93, 85], "chosen_for": "being typical", "no_result": "r²SCAN+rVV10 gave no result here. The products fell back."}, {"cell": 2, "atoms_M_and_X": [31, 40], "chosen_for": "being typical", "outcome": "The path has one saddle. The products' lowest form is 1.53 eV under the path's own end.", "over_the_free_gas_and_the_bare_film_eV": {"before the top": {"r²SCAN+rVV10": 1.55, "r²SCAN": 1.98, "rev-vdW-DF2": 1.47, "PBE0-D3(BJ)": 1.42}, "top": {"r²SCAN+rVV10": 5.3, "r²SCAN": 5.71, "rev-vdW-DF2": 5.12, "PBE0-D3(BJ)": 5.42}, "products": {"r²SCAN+rVV10": 0.99, "r²SCAN": 1.34, "rev-vdW-DF2": 1.02, "PBE0-D3(BJ)": 0.99}}, "barrier_eV": {"r²SCAN+rVV10": 3.76, "r²SCAN": 3.73, "rev-vdW-DF2": 3.64, "PBE0-D3(BJ)": 4.0}, "r²SCAN+rVV10": {"zero-point_energies_to_add_eV": {"before the top": 0.1, "top": 0.03, "products": 0.17}, "top's_imaginary_wavenumber_with_the_rest_of_the_film_held_per_cm": 918, "bare_film": {"M's_neighbours_Å": "H 1.09, C 1.33, C 1.49", "X's_neighbours_Å": "C 1.49, C 1.56, C 1.57, C 1.60", "angles_at_X_from_M_degrees": [110, 113, 115], "distances_Å": {"M–X": 1.49}, "Bader_charges": {"M": -0.17, "X": 0.02}, "gap_at_Γ_eV": {"r²SCAN+rVV10": 2.04, "PBE0-D3(BJ)": 3.52}}, "before the top": {"distances_Å": {"M–X": 1.49, "M–Y": 4.52, "Y–H": 1.37, "X–H": 4.17}, "Bader_charges": {"M": -0.15, "X": 0.02, "Y": 0.0, "H": 0.06}, "Y's_neighbours_Å": "H 1.35, H 1.37", "gap_at_Γ_eV": {"r²SCAN+rVV10": 1.95, "PBE0-D3(BJ)": 3.45}}, "top": {"distances_Å": {"M–X": 1.93, "M–Y": 1.8, "Y–H": 1.46, "X–H": 1.65}, "Bader_charges": {"M": -0.2, "X": -0.14, "Y": 0.13, "H": 0.16}, "gap_at_Γ_eV": {"r²SCAN+rVV10": 1.17, "PBE0-D3(BJ)": 2.57}}, "products": {"distances_Å": {"M–X": 3.66, "M–Y": 1.76, "Y–H": 4.42, "X–H": 1.1}, "Bader_charges": {"M": -0.08, "X": 0.01, "Y": 0.06, "H": -0.02}, "Y's_neighbours_Å": "H 1.35, C 1.76", "gap_at_Γ_eV": {"r²SCAN+rVV10": 1.99, "PBE0-D3(BJ)": 3.46}}, "rates": {"25 °C": {"log10_prefactor_per_s": 13.8, "log10_rate_once_there_per_s": -49.7, "log10_rate_at_1_bar_per_s": -85.8, "its_range_over_the_methods": [-92.6, -82.6], "free_energy_of_reaction_eV": 1.64}, "400 °C": {"log10_prefactor_per_s": 13.2, "log10_rate_once_there_per_s": -14.9, "log10_rate_at_1_bar_per_s": -35.7, "its_range_over_the_methods": [-38.7, -34.3], "free_energy_of_reaction_eV": 2.29}, "900 °C": {"log10_prefactor_per_s": 13.1, "log10_rate_once_there_per_s": -3.1, "log10_rate_at_1_bar_per_s": -18.5, "its_range_over_the_methods": [-20.2, -17.7], "free_energy_of_reaction_eV": 3.12}}}, "doubts": ["Some of these results are doubtful; see the notes after them."], "notes_on_the_results": {"doubts": ["With the gas taken from the path's start, the film relaxes to a form 3.43 eV over its first, so energies over the bare film may be too high by as much, and the barrier off by as much."]}}, {"cell": 2, "atoms_M_and_X": [59, 9], "chosen_for": "being typical", "outcome": "The path has 2 saddles. The products' lowest form is 0.23 eV under the path's own end.", "over_the_free_gas_and_the_bare_film_eV": {"before the top": {"r²SCAN+rVV10": -0.41, "r²SCAN": -0.04, "rev-vdW-DF2": -0.34, "PBE0-D3(BJ)": -0.41}, "top": {"r²SCAN+rVV10": 4.15, "r²SCAN": 4.53, "rev-vdW-DF2": 3.98, "PBE0-D3(BJ)": 4.34}, "products": {"r²SCAN+rVV10": 3.7, "r²SCAN": 4.06, "rev-vdW-DF2": 3.59, "PBE0-D3(BJ)": 3.7}}, "barrier_eV": {"r²SCAN+rVV10": 4.56, "r²SCAN": 4.57, "rev-vdW-DF2": 4.32, "PBE0-D3(BJ)": 4.75}, "r²SCAN+rVV10": {"zero-point_energies_to_add_eV": {"before the top": 0.07, "top": 0.12, "products": 0.17}, "top's_imaginary_wavenumber_with_the_rest_of_the_film_held_per_cm": 16, "each_step's_start,_saddle_and_end_over_the_path's_start,_at_the_search's_settings,_eV": [[0.0, 4.26, 2.52], [0.58, 4.56, 4.33]], "bare_film": {"M's_neighbours_Å": "C 1.49, C 1.51, C 1.52, C 1.58", "X's_neighbours_Å": "C 1.34, C 1.48, C 1.49", "angles_at_X_from_M_degrees": [109, 118], "distances_Å": {"M–X": 1.49}, "Bader_charges": {"M": 0.06, "X": -0.14}, "gap_at_Γ_eV": {"r²SCAN+rVV10": 2.04, "PBE0-D3(BJ)": 3.52}}, "before the top": {"distances_Å": {"M–X": 1.49, "M–Y": 4.81, "Y–H": 1.34, "X–H": 5.31}, "Bader_charges": {"M": 0.06, "X": -0.11, "Y": 0.0, "H": -0.04}, "Y's_neighbours_Å": "H 1.34, H 1.35", "gap_at_Γ_eV": {"r²SCAN+rVV10": 2.0, "PBE0-D3(BJ)": 3.48}}, "top": {"distances_Å": {"M–X": 2.69, "M–Y": 2.5, "Y–H": 4.46, "X–H": 1.07}, "Bader_charges": {"M": 0.01, "X": 0.04, "Y": -0.22, "H": 0.0}, "gap_at_Γ_eV": {"r²SCAN+rVV10": 1.19, "PBE0-D3(BJ)": 2.64}}, "products": {"distances_Å": {"M–X": 2.88, "M–Y": 1.94, "Y–H": 4.13, "X–H": 1.07}, "Bader_charges": {"M": -0.01, "X": -0.13, "Y": -0.06, "H": -0.02}, "Y's_neighbours_Å": "H 1.34, C 1.94", "gap_at_Γ_eV": {"r²SCAN+rVV10": 2.07, "PBE0-D3(BJ)": 3.52}}, "rates": {"25 °C": {"log10_prefactor_per_s": 11.0, "log10_rate_once_there_per_s": -66.1, "log10_rate_at_1_bar_per_s": -67.7, "its_range_over_the_methods": [-74.1, -64.8], "free_energy_of_reaction_eV": 4.37}, "400 °C": {"log10_prefactor_per_s": 11.3, "log10_rate_once_there_per_s": -22.8, "log10_rate_at_1_bar_per_s": -27.6, "its_range_over_the_methods": [-30.4, -26.3], "free_energy_of_reaction_eV": 5.04}, "900 °C": {"log10_prefactor_per_s": 11.4, "log10_rate_once_there_per_s": -8.2, "log10_rate_at_1_bar_per_s": -13.7, "its_range_over_the_methods": [-15.4, -13.0], "free_energy_of_reaction_eV": 5.88}}}, "doubts": ["Some of these results are doubtful; see the notes after them."], "notes_on_the_results": {"doubts": ["The path's stretches weren't all joined by saddles' own descents, so it may have a further hump."]}}, {"cell": 3, "atoms_M_and_X": [33, 45], "chosen_for": "low products", "outcome": "The path has 2 saddles. The products' lowest form is 0.07 eV under the path's own end.", "over_the_free_gas_and_the_bare_film_eV": {"before the top": {"r²SCAN+rVV10": -0.56, "r²SCAN": -0.19, "rev-vdW-DF2": -0.53, "PBE0-D3(BJ)": -0.54}, "top": {"r²SCAN+rVV10": 1.59, "r²SCAN": 2.0, "rev-vdW-DF2": 1.52, "PBE0-D3(BJ)": 1.95}, "products": {"r²SCAN+rVV10": -1.14, "r²SCAN": -0.76, "rev-vdW-DF2": -1.04, "PBE0-D3(BJ)": -1.16}}, "barrier_eV": {"r²SCAN+rVV10": 2.15, "r²SCAN": 2.19, "rev-vdW-DF2": 2.05, "PBE0-D3(BJ)": 2.48}, "r²SCAN+rVV10": {"zero-point_energies_to_add_eV": {"before the top": 0.05, "top": 0.01, "products": 0.21}, "top's_imaginary_wavenumber_with_the_rest_of_the_film_held_per_cm": 828, "each_step's_start,_saddle_and_end_over_the_path's_start,_at_the_search's_settings,_eV": [[0.0, 0.45, 0.11], [0.11, 2.15, -0.51]], "bare_film": {"M's_neighbours_Å": "H 1.09, C 1.37, C 1.58", "X's_neighbours_Å": "C 1.55, C 1.58, C 1.60, C 1.62", "angles_at_X_from_M_degrees": [91, 113, 133], "distances_Å": {"M–X": 1.58}, "Bader_charges": {"M": -0.1, "X": -0.02}, "gap_at_Γ_eV": {"r²SCAN+rVV10": 2.22, "PBE0-D3(BJ)": 3.67}}, "before the top": {"distances_Å": {"M–X": 1.58, "M–Y": 4.0, "Y–H": 1.35, "X–H": 4.4}, "Bader_charges": {"M": -0.12, "X": -0.02, "Y": 0.07, "H": -0.03}, "Y's_neighbours_Å": "H 1.35, H 1.35", "gap_at_Γ_eV": {"r²SCAN+rVV10": 2.22, "PBE0-D3(BJ)": 3.68}}, "top": {"distances_Å": {"M–X": 2.19, "M–Y": 2.94, "Y–H": 2.52, "X–H": 1.65}, "Bader_charges": {"M": -0.27, "X": -0.06, "Y": -0.48, "H": 0.16}, "other_bonds_changed": {"made": {"C(M)–H(H)": 1}}, "gap_at_Γ_eV": {"r²SCAN+rVV10": 1.67, "PBE0-D3(BJ)": 3.04}}, "products": {"distances_Å": {"M–X": 2.66, "M–Y": 1.77, "Y–H": 2.73, "X–H": 1.08}, "Bader_charges": {"M": -0.34, "X": 0.03, "Y": 0.09, "H": -0.03}, "Y's_neighbours_Å": "H 1.34, C 1.77", "gap_at_Γ_eV": {"r²SCAN+rVV10": 2.15, "PBE0-D3(BJ)": 3.6}}, "rates": {"25 °C": {"log10_prefactor_per_s": 12.8, "log10_rate_once_there_per_s": -23.5, "log10_rate_at_1_bar_per_s": -23.5, "its_range_over_the_methods": [-29.2, -21.8], "free_energy_of_reaction_eV": -0.45}, "400 °C": {"log10_prefactor_per_s": 12.6, "log10_rate_once_there_per_s": -3.5, "log10_rate_at_1_bar_per_s": -6.1, "its_range_over_the_methods": [-9.2, -5.6], "free_energy_of_reaction_eV": 0.21}, "900 °C": {"log10_prefactor_per_s": 12.5, "log10_rate_once_there_per_s": 3.3, "log10_rate_at_1_bar_per_s": -0.6, "its_range_over_the_methods": [-2.4, -0.3], "free_energy_of_reaction_eV": 1.06}}}}, {"cell": 3, "atoms_M_and_X": [45, 33], "chosen_for": "a low top", "outcome": "The path has 2 saddles. The products' lowest form is 0.19 eV under the path's own end.", "over_the_free_gas_and_the_bare_film_eV": {"before the top": {"r²SCAN+rVV10": -0.56, "r²SCAN": -0.19, "rev-vdW-DF2": -0.53, "PBE0-D3(BJ)": -0.54}, "products": {"r²SCAN+rVV10": 0.07, "r²SCAN": 0.47, "rev-vdW-DF2": 0.13, "PBE0-D3(BJ)": 0.02}}, "r²SCAN+rVV10": {"zero-point_energies_to_add_eV": {"before the top": 0.05, "top": 0.13, "products": 0.24}, "top's_imaginary_wavenumber_with_the_rest_of_the_film_held_per_cm": 51, "each_step's_start,_saddle_and_end_over_the_path's_start,_at_the_search's_settings,_eV": [[0.0, 0.55, 0.17], [0.11, 1.64, 0.83]], "bare_film": {"M's_neighbours_Å": "C 1.55, C 1.58, C 1.60, C 1.62", "X's_neighbours_Å": "H 1.09, C 1.37, C 1.58", "angles_at_X_from_M_degrees": [110, 125], "distances_Å": {"M–X": 1.58}, "Bader_charges": {"M": -0.02, "X": -0.1}, "gap_at_Γ_eV": {"r²SCAN+rVV10": 2.22, "PBE0-D3(BJ)": 3.67}}, "before the top": {"distances_Å": {"M–X": 1.58, "M–Y": 5.02, "Y–H": 1.35, "X–H": 3.77}, "Bader_charges": {"M": -0.02, "X": 0.05, "Y": 0.08, "H": -0.02}, "Y's_neighbours_Å": "H 1.35, H 1.35", "gap_at_Γ_eV": {"r²SCAN+rVV10": 2.22, "PBE0-D3(BJ)": 3.68}}, "top": {"distances_Å": {"M–X": 2.73, "M–Y": 3.27, "Y–H": 2.59, "X–H": 1.08}, "Bader_charges": {"M": 0.0, "X": 0.08, "Y": -0.39, "H": 0.01}, "gap_at_Γ_eV": {"r²SCAN+rVV10": 0.6, "PBE0-D3(BJ)": 1.93}}, "products": {"distances_Å": {"M–X": 2.78, "M–Y": 1.89, "Y–H": 2.54, "X–H": 1.08}, "Bader_charges": {"M": -0.06, "X": -0.2, "Y": 0.02, "H": -0.01}, "Y's_neighbours_Å": "H 1.35, C 1.89", "gap_at_Γ_eV": {"r²SCAN+rVV10": 2.09, "PBE0-D3(BJ)": 3.53}}, "rates": {"25 °C": {"log10_prefactor_per_s": 10.2, "its_range_over_the_methods": [-22.2, -16.7], "free_energy_of_reaction_eV": 0.81}, "400 °C": {"log10_prefactor_per_s": 10.8, "its_range_over_the_methods": [-7.0, -3.9], "free_energy_of_reaction_eV": 1.5}, "900 °C": {"log10_prefactor_per_s": 11.0, "log10_rate_once_there_per_s": 4.0, "log10_rate_at_1_bar_per_s": 0.1, "its_range_over_the_methods": [-1.7, 0.1], "free_energy_of_reaction_eV": 2.39}}}, "doubts": ["Some of these results are doubtful; see the notes after them."], "notes_on_the_results": {"doubts": ["The path's stretches weren't all joined by saddles' own descents, so it may have a further hump."]}}], "run_times": ["r²SCAN+rVV10 relaxation of the film alone, in VASP, 3 runs (150 atoms): 166 to 222 s each on 16 vCPUs (AMD EPYC).", "a search for the reaction's paths with the learned potential PET-MAD and D3(BJ), 3 runs (153 atoms): 13,774 to 19,126 s each on 8 vCPUs (AMD EPYC, Intel Xeon).", "r²SCAN+rVV10 search for the saddle and its two sides, in VASP, with the learned potential PET-MAD choosing the steps, 7 runs (153 atoms): 2,144 to 16,962 s each on 16 vCPUs (AMD EPYC, Intel Xeon).", "r²SCAN+rVV10 relaxation of the products, in VASP, with the learned potential PET-MAD choosing the steps, 7 runs (153 atoms): 183 to 1,457 s each on 16 vCPUs (AMD EPYC, Intel Xeon).", "single points in r²SCAN+rVV10, then rev-vdW-DF2, then r²SCAN, then PBE0-D3(BJ), in VASP, 22 runs (3 to 153 atoms): 213 to 1,504 s each on 16 vCPUs (AMD EPYC, Intel Xeon).", "r²SCAN+rVV10 vibrations of the reacting atoms, by finite differences, in VASP, 24 runs (150 to 153 atoms): 514 to 1,888 s each on 16 vCPUs (AMD EPYC, Intel Xeon).", "r²SCAN+rVV10 single points with no spin, opposed spins and as a triplet, in VASP, 12 runs (153 atoms): 287 to 1,091 s each on 16 vCPUs (AMD EPYC, Intel Xeon).", "r²SCAN+rVV10 single points with no spin, as a triplet and with opposed spins on the triplet's largest moments, in VASP, 3 runs (153 atoms): 562 to 677 s each on 16 vCPUs (AMD EPYC).", "r²SCAN+rVV10 relaxation of the film once the gas is taken out, in VASP, with the learned potential PET-MAD choosing the steps, 6 runs (150 atoms): 152 to 282 s each on 16 vCPUs (AMD EPYC, Intel Xeon).", "r²SCAN+rVV10 relaxation and vibrations of the free gas, in VASP (3 atoms): 383 s on 16 vCPUs (AMD EPYC)."]}